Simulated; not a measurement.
{"step": "CH2OH* → HCHO* + H*", "face": "Ru(0001)", "about": "Part of a network of reactions for the thermal atomic layer deposition of Ru on itself. The slab was cut from the crystal at rev-vdW-DF2's lattice (a = 2.711, c = 4.276 Å), and is 6.4 Å thick, with its lowest 50% of atoms held. In rev-vdW-DF2's tests of this slab with Cl, CO and an adatom, a finer k-mesh than the energies' moved an energy of adsorption by up to 0.01 eV (0.5%), a wider cell (where the site was the same) by 0.01 eV (0.6%), and more held layers by 0.07 eV (3.3%), where the percentages are of those energies' mean size.", "method": "Plane-wave PAW DFT in our DFT code. rev-vdW-DF2 made the structures and vibrations, from starts that learned potentials proposed, and r²SCAN+rVV10, optB88-vdW and RPBE are single points on those structures. optB88-vdW is close kin to rev-vdW-DF2, so their agreement shows little, and RPBE has no dispersion, so it binds large fragments too weakly. A star marks what is adsorbed. Each fragment is alone in its cell on a clean face, where a film that grows is crowded and rough. Energies are electronic, with no zero-point energy unless they say so. The slab is Ru64, with its lowest 32 atoms held, in a cell of 1.02 nm² by 22.5 Å, with a dipole correction. Its k-mesh is 2×2 shifted for structures and 3×3 shifted for energies, which are extrapolated from a Gaussian smearing of 0.2 eV. Each energy had a search for lower electronic states. rev-vdW-DF2's also tested for a magnet, and the other methods have spin only where it found one. Wavenumbers are with the slab held still, so by the reduced mass the stretch of a bond to one of its atoms is too low, by up to about half where that atom is much the lighter. Reactants and products are each at their lowest found, and apart, from runs that aren't among those timed here. Atoms count as bonded within 1.22 times the sum of their covalent radii plus 0.1 Å, and hollows of different stacking aren't told apart.", "search": "The learned potential PET-MAD began 18 scans and 40 guesses with the bonds half made, and refined the lowest, which it also tried at 24 other places. Another learned potential climbed from 32 copies of the lowest tops. DFT tried 4 of the lowest paths, and a lower one may exist. Moves between sites and conformers are taken to be faster than the step. One calculator jumped between all these structures, which is the likely cause of any warning on its trajectory's energy.", "known_errors": ["Against 15 barriers of small molecules on Ru, Rh, Ir and NiAl, derived from measurements (three are those of functionals that match molecular beams, one of them RPBE), the mean absolute error was 0.41 eV (46% of the mean size) in rev-vdW-DF2, 0.50 (55%) in r²SCAN+rVV10, 0.35 (39%) in optB88-vdW and 0.16 (18%) in RPBE. On average rev-vdW-DF2 put the 7 from the gas 0.56 eV (77%) too low, the 5 splittings on the surface 0.29 eV (31%) too low and the 3 recombinations 0.28 eV (22%) too high. In rev-vdW-DF2, 29 differences between them of over 0.2 eV (0.87 on average) were 58% off, and 86% had the right sign. So rev-vdW-DF2 missed our pass mark (0.2 eV and 25%, with differences under 50% off and 85% right in sign). RPBE met it. Trends between faces are barely tested. No measured case had a halogen, a precursor or a large ligand, or was on Mo or a silicide.", "A random 162 steps were searched again on PET-MAD alone, about three times as hard and from another seed. In rev-vdW-DF2 its top was over 0.1 eV lower (about 14% of a typical barrier) in 24, and that much higher in 11. Only 10 of the lower ones were converged saddles that lead to the products, and those were at most 0.5 eV lower.", "As a test of the program alone, VASP made r²SCAN+rVV10 single points on the same structures for 1099 steps of smaller fragments without spin. Its barriers differed from our DFT code's by a mean 0.004 eV (0.6% of their mean size), and by at most 0.03."], "outcome": "The top is a saddle that was converged on DFT's forces, with a negative curvature along its mode. DFT relaxations from its two sides gave the structures before and after it. Those could stop at 0.05 eV/Å, so either may be a shelf and no true minimum.", "top_above_the_reactants_eV": {"rev-vdW-DF2": 0.71, "r²SCAN+rVV10": 0.79, "optB88-vdW": 0.75, "RPBE": 0.76, "range": "0.08 eV, 11% of their mean size (0.08 eV without RPBE)"}, "reaction_energy_eV": {"rev-vdW-DF2": -0.46, "r²SCAN+rVV10": -0.47, "optB88-vdW": -0.48, "RPBE": -0.4, "range": "0.08 eV, 18% of their mean size (0.02 eV without RPBE)", "signs": "agree"}, "rates": {"about": "By transition-state theory, at kT/h over the highest in free energy of the top and the two sides, with no tunnelling, diffusion or count of equivalent paths. Where two fragments meet, a constant is per site, and is to be multiplied by both coverages. The adsorbate's atoms vibrate harmonically on a rigid slab, with imaginary modes and those under 50 cm⁻¹ raised to that, which understates the entropy of what is loosely bound.", "°C": [200, 300, 400], "forward": {"rev-vdW-DF2_zero_point_change_to_the_top_eV": -0.24, "rev-vdW-DF2_prefactor_over_the_top_at_300_°C_per_s": "8.8e+12", "log10_rate_constant_per_s": {"rev-vdW-DF2": [7.8, 8.8, 9.5], "r²SCAN+rVV10": [6.9, 8.0, 8.8], "optB88-vdW": [7.3, 8.4, 9.1], "RPBE": [7.3, 8.4, 9.1], "range": [0.9, 0.8, 0.7], "range_without_RPBE": [0.9, 0.8, 0.7]}}, "backward": {"rev-vdW-DF2_zero_point_change_to_the_top_eV": -0.12, "rev-vdW-DF2_prefactor_over_the_top_at_300_°C_per_s": "1.3e+13", "log10_rate_constant_per_s": {"rev-vdW-DF2": [1.9, 3.9, 5.3], "r²SCAN+rVV10": [0.9, 3.1, 4.6], "optB88-vdW": [1.2, 3.3, 4.8], "RPBE": [2.0, 4.0, 5.4], "range": [1.1, 0.9, 0.8], "range_without_RPBE": [1.0, 0.8, 0.7]}}}, "in_rev-vdW-DF2": {"apart": {"CH2OH*": "C to 2 Ru; H to 1 Ru; O to 1 Ru", "HCHO*": "C to 1 Ru; O to 2 Ru", "H*": "H to 3 Ru"}, "along_the_path": {"before": {"eV_against_the_top_on_the_structures_mesh": -0.71, "parting_O4–H5_Å": 0.98, "bonded": "C to 2 Ru; O to 1 Ru"}, "top": {"eV_against_the_top_on_the_structures_mesh": 0.0, "parting_O4–H5_Å": 1.39, "bonded": "C to 2 Ru; H to 1 Ru (×2); O to 1 Ru"}, "after": {"eV_against_the_top_on_the_structures_mesh": -0.76, "parting_O4–H5_Å": 2.39, "bonded": "C to 2 Ru; H to 1 Ru; O to 1 Ru; H to 2 Ru"}}, "at_the_top": {"bonds_to_the_slab_Å": {"C1–Ru(s)": [2.18, 2.39], "H2–Ru(s)": [1.99], "O4–Ru(s)": [2.14], "H5–Ru(s)": [1.89]}, "own_bonds_Å": {"C1–H2": 1.16, "C1–H3": 1.11, "C1–O4": 1.39}, "bader_charge_e": -0.46, "bader_charges_e": {"C1": 0.26, "H2": -0.01, "H3": 0.07, "O4": -0.94, "H5": 0.16}, "work_function_eV": {"clean": 5.3, "with_it": 5.18}, "d_band_centre_of_the_bonded_atoms_when_clean_eV": -1.46, "largest_move_of_a_slab_atom_Å": 0.08, "wavenumbers_cm-1": "1272i 156 190 279 355 404 450 653 872 960 1069 1151 1348 2318 2907", "structure_Å": "C1 0.00 0.00 1.84; H2 -1.11 0.30 1.99; H3 0.54 0.61 2.59; O4 0.11 -1.37 2.05; H5 1.28 -1.78 1.42; Ru(s) -1.49 0.52 0.04; Ru(s) 1.14 0.53 0.06; Ru(s) -0.18 -1.86 -0.01; Ru(s) 2.57 -1.88 0.04"}}, "run_times": ["a search for a fragment's poses with the learned potential PET-MAD (69 atoms): 109 s on 16 vCPUs (AMD EPYC).", "a search for a step's saddles with the learned potential PET-MAD (69 atoms): 480 s on 16 vCPUs (AMD EPYC).", "rev-vdW-DF2 search for a saddle and its ends in our DFT code, with the learned potential PET-MAD choosing the steps, 2 runs (69 atoms): 356 to 656 s each on 16 vCPUs (AMD EPYC).", "rev-vdW-DF2 relaxation of a slab in our DFT code (64 atoms): 29 s on 16 vCPUs (AMD EPYC).", "rev-vdW-DF2 single point on a slab in our DFT code, with a search for lower electronic states, 3 runs (64 to 69 atoms): 16 to 310 s each on 16 vCPUs (AMD EPYC).", "r²SCAN+rVV10 single point on a slab in our DFT code, with a search for lower electronic states, 2 runs (64 to 69 atoms): 130 to 180 s each on 16 vCPUs (AMD EPYC).", "optB88-vdW single point on a slab in our DFT code, with a search for lower electronic states, 2 runs (64 to 69 atoms): 32 to 42 s each on 16 vCPUs (AMD EPYC).", "RPBE single point on a slab in our DFT code, with a search for lower electronic states, 2 runs (64 to 69 atoms): 24 to 28 s each on 16 vCPUs (AMD EPYC).", "searches for saddles and their ends with a learned potential, and not DFT (69 atoms): 16 s on one shared H100.", "rev-vdW-DF2 force constants of an adsorbate by finite differences in our DFT code (69 atoms): 386 s on 16 vCPUs (AMD EPYC)."]}